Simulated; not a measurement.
{"formula": "BaIn2Ga4", "space_group": "Immm", "property": "orbital make-up of the electronic states", "method": {"name": "r²SCAN, with Löwdin's projections of the states", "program": "our DFT code", "known_error": "In our tests on 61 crystals, our DFT code and VASP agreed within 0.05 eV on a centre and 1 point on a share nine times in ten, but another choice of orbitals often changes a share by 10 to 60% of itself, and typically moves a centre by 0.1 eV, or by 0.3 for an early metal's d and 0.7 for a metal's p."}, "notes": ["Our DFT code projects the states on free atoms' orbitals, made orthogonal by Löwdin's method, and our own script averages over energy, so counts and shares are approximate.", "A shell's centre is the mean energy of the middle 80% of its filled states, over all its element's atoms, and its marks are the means around their 10% and 90% points. Its count includes its share of the bonds, so a formally empty shell has one too.", "Energies are from the Fermi level, and states are counted down to −17 eV. A shell may have gaps between its marks, so its centre is a mean and needn't be a level. Weight in a distant band can pull a mark far out, and the centre too.", "Densities of states are of both spins, and are converged to about 5%, except beside narrow peaks and in dips. Those at the Fermi level are averaged over about 0.1 eV, so beside a steep edge they take in its tail.", "The rest of the states lies in shells that aren't named, such as most elements' outer s, or in no orbital, as between the atoms. Most metals' empty p shells aren't projected on, so their neighbours' counts and shares take in part of that weight.", "The empty d shell of Ba is projected on for the shares, and not for the counts.", "The d shell of Ba is wide enough to take in part of the neighbours' states, so its weight at the Fermi level can be too high.", "These states are calculated without spin–orbit coupling, which would split Ba 5p and In 5p."], "structure": {"cell": {"a": 4.427, "b": 4.662, "c": 16.507}, "sites": [["Ba", "2a", 0, 0, 0], ["In", "4j", 0.5, 0, 0.1793], ["Ga", "4i", 0, 0, 0.4207], ["Ga", "4j", 0.5, 0, 0.3399]], "relaxed_in": "r²SCAN", "starting_structure": "a calculated one from the Alexandria database"}, "values": {"filled_shells": {"Ba 5p": {"electrons_per_atom": 5.9, "centre_eV": -13.7, "lower_mark_eV": -13.9, "upper_mark_eV": -12.4}, "In 5s": {"electrons_per_atom": 1.1, "centre_eV": -5.29, "lower_mark_eV": -8.8, "upper_mark_eV": -1.9}, "In 5p": {"electrons_per_atom": 1.8, "centre_eV": -3.24, "lower_mark_eV": -8.6, "upper_mark_eV": -0.6}, "Ga 4s": {"electrons_per_atom": 1.1, "centre_eV": -6.53, "lower_mark_eV": -9.3, "upper_mark_eV": -2.8}, "Ga 4p": {"electrons_per_atom": 2.3, "centre_eV": -3.11, "lower_mark_eV": -8.1, "upper_mark_eV": -0.8}}, "states_at_the_fermi_level_per_eV_per_atom": 0.37, "mean_states_per_eV_per_atom_in_ranges_from_the_fermi_level": {"−1.5 to 0 eV": 0.42, "−0.3 to 0 eV": 0.32, "0 to 0.3 eV": 0.36, "0 to 1.5 eV": 0.37}, "shares_at_the_fermi_level_percent": {"Ga 4p": 39, "Ba 5d": 25, "In 5p": 21, "Ga 4s": 7, "In 5s": 6, "the rest": 3}, "states_at_the_fermi_level_per_eV_per_atom_of_its_element": {"Ba 5d": 0.66, "In 5s": 0.08, "In 5p": 0.27, "Ga 4s": 0.043, "Ga 4p": 0.26}}, "ground_state": {"method": "r²SCAN", "program": "our DFT code", "energy_above_hull_meV_per_atom": 41, "magnetic_order": "none"}, "notes_on_the_results": {"notes": ["Within 1.5 eV of the Fermi level the density of states, per eV and atom and averaged over about 0.1 eV, is highest (0.70) at the lower end of that range. Within 1.5 eV of the Fermi level it is lowest (0.21) at −0.45 eV."]}, "run_times": {"this_property": ["Our DFT code, r²SCAN single point with density of states, 2 runs (7 atoms, 8×8×8 k-mesh, 15×15×15 k-mesh for the density of states): 16 to 28 s each on 16 vCPUs (AMD EPYC).", "Of these, the runs added for the analysis of the shells (methods run: r²SCAN) used 7.5 vCPU-minutes.", "Of these, the runs added for the analysis of the Fermi level (methods run: r²SCAN) used 4.3 vCPU-minutes.", "A calculation may also rest on runs that weren't added for it."]}}